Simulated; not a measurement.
{"material": "amorphous Si₀.₈P₀.₂O₂.₁ on GaN", "family": "amorphous insulators on GaN and silicon carbide", "design": {"channel": "GaN", "host": "Si", "guest": "P", "share": 0.2, "nitrogen": 0}, "what": "band alignment of amorphous Si₀.₈P₀.₂O₂.₁ on GaN(0001)", "method": "The line-up is the mean of 10 stacks in r²SCAN, and the insulator's edges are the median of 6 vibrating cells in dielectric-dependent PBE0. All were quenched with the learned potential PET-MAD. The channel's edges are HSE06's, with spin–orbit coupling. The code is our DFT code, but for the channel's lattice and spin–orbit shift and the permittivity, which are VASP's. The interfaces are abrupt, with no interlayer. A stack has a gap if r²SCAN gives it over 0.3 eV at its one k-point. The others are averaged in, and the barriers are unsound if they are the majority. The optical permittivity is from r²SCAN in VASP.", "check_against_measurements": {"summary": "Barriers for holes were compared with 18 photoemission values from three groups, mostly of simple oxides on GaN. A change of insulator within one group's values was 0.63 eV off, against 1.03 eV for predicting no change, but among the metal oxides alone it was hardly better than predicting no change. Barriers for electrons failed the same check (1.6 eV off, no better than no change), and oxynitrides, the interface's own dipole and the other properties are unchecked.", "properties": {"barrier for holes": {"bar": "missed, with an error in a change of 0.63 eV, where 0.5 was allowed and predicting no change gives 1.03", "least_change_taken_as_resolved": "0.65 eV"}}, "failed": {"barrier for electrons": "an error in a change of 1.63 eV, against a bar of 0.50 and 1.60 for predicting no change"}}, "known_limit": "Against 12 measured cases on GaN and SiC, ten of this method's conduction edges were within about 0.8 eV, as often high as low. MgO's was about 3 eV too low, and that of an oxide of Al and Ti 1.5 eV too high. So a change in the barrier for electrons between insulators was no better than predicting none.", "caveats": ["By our own rule, a cell is partly crystallised if its cations' strongest Bragg peak is over half a perfect crystal's. Glassy ones have 0.15 to 0.4 of it, and some lie between.", "The hybrid's gaps of these glasses can miss those of real films by about 2 eV either way. Silica's is 9.9 eV against a measured 8.9 (Afanas'ev and Stesmans, 2000), and MgO's barriers on GaN are 2.3 eV for holes and 0.1 for electrons, against a measured 1.2 and 2.8 (Supardan and colleagues, 2019)."], "against_photoemission": "This very pair wasn't compared. In the check's SiO₂ on GaN, the barrier for holes is within 0.1 eV of the median of 2 series of measurements (whose values span 1.2 eV). This design may miss by another amount.", "percent_of_stacks_with_a_gap": 100.0, "channel_gap_ev": 3.154, "values": {"electron_barrier_ev": 3.852, "hole_barrier_ev": 2.221, "insulator_gap_ev": 9.227, "density_g_cm3": 2.182, "optical_permittivity": 2.102}, "standard_errors_of_sampling": {"electron_barrier_ev": 0.215, "hole_barrier_ev": 0.264, "insulator_gap_ev": 0.178, "density_g_cm3": 0.041, "optical_permittivity": 0.024}, "partly_crystallised_but_counted_with_the_rest": {"stacks": "0 of 10", "cells_of_the_glass": "0 of 6"}, "definitions": "The barrier for holes is the channel's valence edge less the insulator's, and that for electrons is the insulator's conduction edge less the channel's. By our own rule, the glass's valence edge passes over one filled level for every 20 anions, which in oxides usually puts it 0.2 to 0.7 eV under the highest, and with nitrogen can put it further. Its conduction edge passes over up to as many empty levels that are spread over fewer than ten atoms.", "run_times": ["r²SCAN and HSE06 on the channel's crystal in our DFT code (4 atoms): 11 s on 16 vCPUs (Intel Xeon).", "melt, quench and vibrations of the glass with PET-MAD, 6 runs (124 atoms): 1,257 to 6,115 s each on 4 vCPUs (AMD EPYC, Intel Xeon).", "r²SCAN relaxation of the glass in our DFT code, 6 runs (124 atoms): 129 to 330 s each on 16 vCPUs (AMD EPYC, Intel Xeon).", "levels of the glass in our DFT code, once with HSE06 and twice with dielectric-dependent PBE0, 6 runs (124 atoms): 301 to 378 s each on 16 vCPUs (AMD EPYC).", "melt and quench of the insulator on the channel with PET-MAD, 10 runs (301 atoms): 1,479 to 1,804 s each on 16 vCPUs (AMD EPYC).", "r²SCAN relaxation of the stack in our DFT code, 10 runs (391 atoms): 347 to 816 s each on 16 vCPUs (AMD EPYC, Intel Xeon)."]}